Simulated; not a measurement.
{"formula": "HfSe2S", "space_group": "P2_1/m", "property": "Bader charges", "method": {"name": "r²SCAN+rVV10, with Bader's analysis of the density", "program": "our DFT code", "known_error": "In our tests on over 100 crystals, our DFT code's and VASP's mean charges of an element differed by 0.01 e in the median, and by about 0.3 e at most, in perchlorates, where our DFT code's match a calculation with all the electrons."}, "notes": ["A Bader charge is not an oxidation state: in a salt it's usually smaller, and in an alloy it also counts how the atoms share the space.", "Our own script averages the atoms' charges, and gives any maximum of the density on a bond between two like atoms of a non-metal or metalloid to those atoms.", "The values leave out spin–orbit coupling."], "caution": "The crystal's structure or ground state is in some doubt; see the notes after the results.", "structure": {"cell": {"a": 5.252, "b": 3.671, "c": 9.333, "beta": 97.67}, "sites": [["Hf", "2e", 0.2165, 0.25, 0.3534], ["Se", "2e", 0.0535, 0.25, 0.8219], ["Se", "2e", 0.6078, 0.25, 0.8287], ["S", "2e", 0.7377, 0.25, 0.4511]], "relaxed_in": "r²SCAN+rVV10", "starting_structure": "a calculated one from the Open Quantum Materials Database"}, "values": {"mean_charges_e": {"Hf": 2.12, "Se": -0.47, "S": -1.17}, "mean_basin_volumes_Å3": {"Hf": 12.4, "Se": 27.0, "S": 22.8}}, "ground_state": {"method": "r²SCAN+rVV10", "program": "our DFT code", "energy_above_hull_meV_per_atom": 0, "magnetic_order": "none"}, "notes_on_the_results": {"notes": ["The remaining notes are on the crystal's structure and ground state.", "At its size, the gap in r²SCAN+rVV10 is typically 20 to 40% too narrow, by our tests, and can be under half the real one."]}, "run_times": {"this_property": ["Our DFT code, r²SCAN+rVV10 single point with Bader charges (8 atoms, 210 k-points): 26 s on 4 vCPUs (AMD EPYC)."]}}